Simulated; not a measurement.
{"formula": "Ca2AgSbSe4", "space_group": "P2/m", "property": "Bader charges", "method": {"name": "r²SCAN+rVV10, with Bader's analysis of the density", "program": "our DFT code", "known_error": "In our tests on over 100 crystals, our DFT code's and VASP's mean charges of an element differed by 0.01 e in the median, and by about 0.3 e at most, in perchlorates, where our DFT code's match a calculation with all the electrons."}, "notes": ["Sites are numbered by element in the order of the structure's list, and are given only where an element's atoms differ by 0.05 e or more.", "A Bader charge is not an oxidation state: in a salt it's usually smaller, and in an alloy it also counts how the atoms share the space.", "Our own script averages the atoms' charges, and gives any maximum of the density on a bond between two like atoms of a non-metal or metalloid to those atoms.", "The values leave out spin–orbit coupling.", "The remaining notes are on the crystal's structure and ground state.", "r²SCAN+rVV10 puts Cu's and Ag's filled d levels too high, so such a compound's gap is typically 0.6 to 1.1 eV too narrow, and can close."], "structure": {"cell": {"a": 7.085, "b": 4.145, "c": 7.193, "beta": 109.51}, "sites": [["Ag", "1a", 0, 0, 0], ["Ca", "1e", 0.5, 0.5, 0], ["Ca", "1g", 0.5, 0, 0.5], ["Sb", "1f", 0, 0.5, 0.5], ["Se", "2m", 0.2442, 0, 0.745], ["Se", "2n", 0.2431, 0.5, 0.2514]], "relaxed_in": "r²SCAN+rVV10", "starting_structure": "a calculated one from the Alexandria database"}, "values": {"mean_charges_e": {"Ag": 0.41, "Ca": 1.48, "Sb": 1.12, "Se": -1.12}, "charges_of_unlike_sites_e": {"Se1": -1.1, "Se2": -1.15}, "mean_basin_volumes_Å3": {"Ag": 20.1, "Ca": 13.8, "Sb": 21.7, "Se": 32.4}}, "ground_state": {"method": "r²SCAN+rVV10", "program": "our DFT code", "energy_above_hull_meV_per_atom": 102, "magnetic_order": "none"}, "run_times": {"this_property": ["Our DFT code, r²SCAN+rVV10 single point with Bader charges (8 atoms, 210 k-points): 31 s on 4 vCPUs (AMD EPYC)."]}}